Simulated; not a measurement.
{"material": "CaZrO₃/BiScO₃ on CaZrO₃(001)", "family": "junctions of perovskite oxides", "design": {"substrate": "CaZrO3", "face": "001", "first": "CaZrO3", "second": "BiScO3"}, "junction": "CaZrO₃/BiScO₃ on CaZrO₃(001)", "structure": "perovskite", "substrate": "CaZrO₃", "face": "(001)", "method": {"program": "dft", "version": "0.2.0 for most permittivities and relaxations of superlattices", "settings": "PAW at 520 eV. Each layer is relaxed in r²SCAN as a strained bulk crystal. Its band edges are those of a dielectric-dependent hybrid, which is PBE0 with its share of exact exchange set once to the inverse of the layer's electronic permittivity in r²SCAN. r²SCAN adds the shifts from a finer k-mesh and from spin–orbit coupling. The potentials at the atoms of an r²SCAN superlattice line up the two layers, whose middles are held while the interfaces relax, and the barriers are the mean of its two interfaces'."}, "check_against_measurements": {"summary": "The barrier for holes was compared with five measured junctions (Schafranek et al., 2011; Treske et al., 2015; Baniecki et al., 2017; Kim et al., 2019; Hoffmann et al., 2026), which are too few for a verdict. Two of the five are photoemission values that their authors think 0.3 and 0.4 eV too small, and two more junctions were left out since laboratories disagree. Its mean error was 0.58 eV in a value, more than the measured values' mean size of 0.34 eV, and 0.43 eV in a change between two junctions, which beats predicting no change (0.73 eV) only through one of the five. Two barriers calculated as 1.1 eV were measured as 0.16 and 0.30 eV, and one calculated as −0.54 eV as 0.15 eV. HSE06, which hadn't been chosen beforehand, did better on the same five, with 0.37 eV in a value and 0.16 eV in a change. The barrier for electrons did worse than predicting no change, with a mean error of 1.2 eV on six junctions, whose values were derived from valence offsets and gaps, or from tunnelling fits that their authors call underestimates (Kim et al., 2017 and 2019; Cho et al., 2021). Alloys and the gaps are unchecked.", "properties": {"barrier for holes": {"bar": "missed, with too few cases, an error in a change of 0.43 eV, against a bar of 0.35 and 0.73 for predicting no change, and an error in a value of 0.58 eV, against a bar of 0.17", "least_change_taken_as_resolved": "0.75 eV"}}, "failed": {"barrier for electrons": "an error in a change of 0.83 eV, against a bar of 0.13 and 0.27 for predicting no change"}}, "warnings": "An alloy is one small ordered cell, the interfaces are undoped, and the atoms don't vibrate. Whether a layer could be grown, or would relax its strain, separate or take another structure, is untested. Each bulk layer keeps a centre of inversion, so a ferroelectric is calculated unpolarised. The superlattice's free planes can polarise. In five junctions with a titanate, barring their moves in the plane changed the r²SCAN line-up by up to 0.05 eV. Relaxed in the DFT code's r²SCAN, eleven alloys' lattice constants lay from 0.1% below to 0.8% above the interpolated ones, so an alloy's strains can be out by that much. Two B cations in equal amounts are in rock-salt order, whose gap may be far from a random alloy's. The layers share an AO plane at one interface and a BO₂ plane at the other, and the barriers are the mean of the two. Those planes leave no charge even where the cations' valences differ, so any electron gas is left out.", "definitions": "The barrier for electrons is the second layer's conduction edge less the first's, and that for holes is the first's valence edge less the second's. Of the four methods, the last is the result, and the only one that the check against measurements speaks of. The substrate only sets the lattice in the plane. Strain is positive under tension, against a lattice that in an alloy is interpolated linearly between calculated ones.", "barriers_from_the_first_layer_into_the_second_eV": {"r²SCAN": {"electrons": -0.462, "holes": -0.777}, "HSE06": {"electrons": -0.601, "holes": -1.065}, "dielectric-dependent hybrid": {"electrons": -0.814, "holes": -1.358}, "that hybrid with spin–orbit coupling": {"electrons": -1.335, "holes": -1.318}}, "calculated_alignment": "straddling (type I)", "layers": [{"material": "CaZrO₃", "is_an_ordered_model_of_an_alloy": false, "strains_along_the_cell_vectors_in_the_plane_percent": [0.0, 0.0], "principal_strains_in_the_plane_percent": [-0.0, -0.0], "strain_along_the_growth_percent": -0.02, "mean_bonds_A": {"Zr–O": 2.099}, "mean_B_O_B_angles_degrees": {"in the plane": 146.1, "across the plane": 144.3}, "electronic_permittivity_r2scan": 4.26, "share_of_exact_exchange": 0.235, "orbitals_of_the_edges_r2scan": {"valence": {"O 2p": 0.99, "Zr 4p": 0.01}, "conduction": {"O 2p": 0.031, "Zr 4d": 0.968}}, "gap_eV": {"r²SCAN": 4.497, "HSE06": 5.56, "dielectric-dependent hybrid": 6.168, "that hybrid with spin–orbit coupling": 6.155}, "structure_before_relaxing_A": {"symbols": ["O", "O", "O", "O", "O", "O", "O", "O", "O", "O", "O", "O", "Zr", "Zr", "Zr", "Zr", "Ca", "Ca", "Ca", "Ca"], "cell": [[5.671, 0.0, 0.0], [0.0, 5.671, 0.0], [0.0, 0.0, 8.02]], "positions": [[1.275975, 1.559525, -0.2005], [4.111475, 1.275975, 0.2005], [1.559525, 4.395025, -0.2005], [4.395025, 4.111475, 0.2005], [0.28355, 0.0, 2.005], [2.55195, 2.8355, 2.005], [1.275975, 1.559525, 4.2105], [4.111475, 1.275975, 3.8095], [1.559525, 4.395025, 4.2105], [4.395025, 4.111475, 3.8095], [-0.28355, 0.0, 6.015], [3.11905, 2.8355, 6.015], [0.0, 0.0, 0.0], [2.8355, 2.8355, 0.0], [0.0, 0.0, 4.01], [2.8355, 2.8355, 4.01], [2.8355, 0.0, 2.005], [0.0, 2.8355, 2.005], [2.8355, 0.0, 6.015], [0.0, 2.8355, 6.015]]}, "structure_after_relaxing_A": {"symbols": ["O", "O", "O", "O", "O", "O", "O", "O", "O", "O", "O", "O", "Zr", "Zr", "Zr", "Zr", "Ca", "Ca", "Ca", "Ca"], "cell": [[5.671, 0.0, 0.0], [0.0, 5.671, 0.0], [0.0, 0.0, 8.018091]], "positions": [[1.128148, 1.7058, 7.564826], [3.963648, 1.1297, 0.453265], [1.707352, 4.5413, 7.564826], [4.542852, 3.9652, 0.453265], [0.603674, 0.229431, 2.004523], [2.231826, 3.064931, 2.004523], [1.128148, 1.7058, 4.46231], [3.963648, 1.1297, 3.555781], [1.707352, 4.5413, 4.46231], [4.542852, 3.9652, 3.555781], [5.067326, -0.229431, 6.013568], [3.439174, 2.606069, 6.013568], [0.0, 0.0, -0.0], [2.8355, 2.8355, -0.0], [0.0, 0.0, 4.009045], [2.8355, 2.8355, 4.009045], [2.89674, -0.261351, 2.004523], [-0.06124, 2.574149, 2.004523], [2.77426, 0.261351, 6.013568], [0.06124, 3.096851, 6.013568]]}}, {"material": "BiScO₃", "is_an_ordered_model_of_an_alloy": false, "strains_along_the_cell_vectors_in_the_plane_percent": [-0.46, -0.46], "principal_strains_in_the_plane_percent": [-0.46, -0.46], "strain_along_the_growth_percent": 0.23, "mean_bonds_A": {"Sc–O": 2.116}, "mean_B_O_B_angles_degrees": {"in the plane": 143.5, "across the plane": 143.3}, "electronic_permittivity_r2scan": 6.05, "share_of_exact_exchange": 0.165, "orbitals_of_the_edges_r2scan": {"valence": {"O 2p": 0.787, "Sc 4s": 0.006, "Sc 3d": 0.021, "Bi 6s": 0.158, "Bi 6p": 0.023}, "conduction": {"O 2s": 0.134, "O 2p": 0.116, "Sc 3s": 0.006, "Sc 4s": 0.013, "Sc 3d": 0.21, "Bi 6p": 0.521}}, "gap_eV": {"r²SCAN": 3.259, "HSE06": 3.894, "dielectric-dependent hybrid": 3.996, "that hybrid with spin–orbit coupling": 3.502}, "structure_before_relaxing_A": {"symbols": ["O", "O", "O", "O", "O", "O", "O", "O", "O", "O", "O", "O", "Sc", "Sc", "Sc", "Sc", "Bi", "Bi", "Bi", "Bi"], "cell": [[5.671, 0.0, 0.0], [0.0, 5.671, 0.0], [0.0, 0.0, 8.079143]], "positions": [[1.275975, 1.559525, -0.201973], [4.111475, 1.275975, 0.201973], [1.559525, 4.395025, -0.201973], [4.395025, 4.111475, 0.201973], [0.283558, 0.0, 2.019786], [2.551942, 2.8355, 2.019786], [1.275975, 1.559525, 4.241545], [4.111475, 1.275975, 3.837599], [1.559525, 4.395025, 4.241545], [4.395025, 4.111475, 3.837599], [-0.283558, 0.0, 6.059357], [3.119058, 2.8355, 6.059357], [0.0, 0.0, 0.0], [2.8355, 2.8355, 0.0], [0.0, 0.0, 4.039572], [2.8355, 2.8355, 4.039572], [2.8355, 0.0, 2.019786], [0.0, 2.8355, 2.019786], [2.8355, 0.0, 6.059357], [0.0, 2.8355, 6.059357]]}, "structure_after_relaxing_A": {"symbols": ["O", "O", "O", "O", "O", "O", "O", "O", "O", "O", "O", "O", "Sc", "Sc", "Sc", "Sc", "Bi", "Bi", "Bi", "Bi"], "cell": [[5.671, 0.0, 0.0], [0.0, 5.671, 0.0], [0.0, 0.0, 8.075328]], "positions": [[1.065678, 1.748478, 7.62473], [3.901178, 1.087022, 0.450598], [1.769822, 4.583978, 7.62473], [4.605322, 3.922522, 0.450598], [0.646813, 0.172695, 2.018832], [2.188687, 3.008195, 2.018832], [1.065678, 1.748478, 4.488262], [3.901178, 1.087022, 3.587066], [1.769822, 4.583978, 4.488262], [4.605322, 3.922522, 3.587066], [5.024187, -0.172695, 6.056496], [3.482313, 2.662805, 6.056496], [0.0, 0.0, -0.0], [2.8355, 2.8355, -0.0], [0.0, 0.0, 4.037664], [2.8355, 2.8355, 4.037664], [2.881689, -0.201692, 2.018832], [-0.046189, 2.633808, 2.018832], [2.789311, 0.201692, 6.056496], [0.046189, 3.037192, 6.056496]]}}], "superlattice": {"thicknesses_A": {"BiScO₃": 22.2, "CaZrO₃": 26.1}, "atoms_held": [1, 3, 6, 8, 11, 14, 17, 20, 23, 26, 29, 31, 34, 36, 39, 42, 45, 48, 51, 53, 56, 59, 63, 66, 70, 73, 76, 79, 82, 85, 89, 92, 95, 98, 102, 105, 108, 111, 115, 118], "structure_before_relaxing_A": {"symbols": ["O", "O", "O", "O", "O", "O", "O", "O", "O", "O", "O", "O", "O", "O", "O", "O", "O", "O", "O", "O", "O", "O", "O", "O", "O", "O", "O", "O", "O", "O", "O", "O", "O", "Sc", "Sc", "Sc", "Sc", "Sc", "Sc", "Sc", "Sc", "Sc", "Sc", "Sc", "Bi", "Bi", "Bi", "Bi", "Bi", "Bi", "Bi", "Bi", "Bi", "Bi", "Bi", "O", "O", "O", "O", "O", "O", "O", "O", "O", "O", "O", "O", "O", "O", "O", "O", "O", "O", "O", "O", "O", "O", "O", "O", "O", "O", "O", "O", "O", "O", "O", "O", "O", "O", "O", "O", "O", "O", "O", "Zr", "Zr", "Zr", "Zr", "Zr", "Zr", "Zr", "Zr", "Zr", "Zr", "Zr", "Zr", "Zr", "Ca", "Ca", "Ca", "Ca", "Ca", "Ca", "Ca", "Ca", "Ca", "Ca", "Ca", "Ca", "Ca"], "cell": [[5.671, 0.0, 0.0], [0.0, 5.671, 0.0], [0.0, 0.0, 48.265948]], "positions": [[1.065678, 1.748478, 47.81535], [1.065678, 1.748478, 7.62473], [1.065678, 1.748478, 15.700058], [3.901178, 1.087022, 8.525926], [3.901178, 1.087022, 16.601254], [1.769822, 4.583978, 47.81535], [1.769822, 4.583978, 7.62473], [1.769822, 4.583978, 15.700058], [4.605322, 3.922522, 8.525926], [4.605322, 3.922522, 16.601254], [0.646813, 0.172695, 2.018832], [0.646813, 0.172695, 10.09416], [0.646813, 0.172695, 18.169488], [2.188687, 3.008195, 2.018832], [2.188687, 3.008195, 10.09416], [2.188687, 3.008195, 18.169488], [1.065678, 1.748478, 4.488262], [1.065678, 1.748478, 12.56359], [1.065678, 1.748478, 20.638918], [3.901178, 1.087022, 3.587066], [3.901178, 1.087022, 11.662394], [3.901178, 1.087022, 19.737722], [1.769822, 4.583978, 4.488262], [1.769822, 4.583978, 12.56359], [1.769822, 4.583978, 20.638918], [4.605322, 3.922522, 3.587066], [4.605322, 3.922522, 11.662394], [4.605322, 3.922522, 19.737722], [5.024187, 5.498305, 6.056496], [5.024187, 5.498305, 14.131824], [3.482313, 2.662805, 6.056496], [3.482313, 2.662805, 14.131824], [3.482313, 2.662805, 22.207152], [0.0, 0.0, 0.0], [0.0, 0.0, 8.075328], [0.0, 0.0, 16.150656], [2.8355, 2.8355, 8.075328], [2.8355, 2.8355, 16.150656], [0.0, 0.0, 4.037664], [0.0, 0.0, 12.112992], [0.0, 0.0, 20.18832], [2.8355, 2.8355, 4.037664], [2.8355, 2.8355, 12.112992], [2.8355, 2.8355, 20.18832], [2.881689, 5.469308, 2.018832], [2.881689, 5.469308, 10.09416], [2.881689, 5.469308, 18.169488], [5.624811, 2.633808, 2.018832], [5.624811, 2.633808, 10.09416], [5.624811, 2.633808, 18.169488], [2.789311, 0.201692, 6.056496], [2.789311, 0.201692, 14.131824], [0.046189, 3.037192, 6.056496], [0.046189, 3.037192, 14.131824], [0.046189, 3.037192, 22.207152], [1.128148, 1.7058, 23.75841], [1.128148, 1.7058, 31.776501], [1.128148, 1.7058, 39.794592], [3.963648, 1.1297, 24.66494], [3.963648, 1.1297, 32.683031], [3.963648, 1.1297, 40.701122], [3.963648, 1.1297, 0.453265], [1.707352, 4.5413, 23.75841], [1.707352, 4.5413, 31.776501], [1.707352, 4.5413, 39.794592], [4.542852, 3.9652, 24.66494], [4.542852, 3.9652, 32.683031], [4.542852, 3.9652, 40.701122], [4.542852, 3.9652, 0.453265], [0.603674, 0.229431, 26.216198], [0.603674, 0.229431, 34.234289], [0.603674, 0.229431, 42.25238], [2.231826, 3.064931, 26.216198], [2.231826, 3.064931, 34.234289], [2.231826, 3.064931, 42.25238], [1.128148, 1.7058, 28.673985], [1.128148, 1.7058, 36.692076], [1.128148, 1.7058, 44.710167], [3.963648, 1.1297, 27.767456], [3.963648, 1.1297, 35.785547], [3.963648, 1.1297, 43.803638], [1.707352, 4.5413, 28.673985], [1.707352, 4.5413, 36.692076], [1.707352, 4.5413, 44.710167], [4.542852, 3.9652, 27.767456], [4.542852, 3.9652, 35.785547], [4.542852, 3.9652, 43.803638], [5.067326, 5.441569, 22.207152], [5.067326, 5.441569, 30.225243], [5.067326, 5.441569, 38.243334], [5.067326, 5.441569, 46.261425], [3.439174, 2.606069, 30.225243], [3.439174, 2.606069, 38.243334], [3.439174, 2.606069, 46.261425], [0.0, 0.0, 24.211675], [0.0, 0.0, 32.229766], [0.0, 0.0, 40.247857], [2.8355, 2.8355, 24.211675], [2.8355, 2.8355, 32.229766], [2.8355, 2.8355, 40.247857], [2.8355, 2.8355, 0.0], [0.0, 0.0, 28.22072], [0.0, 0.0, 36.238811], [0.0, 0.0, 44.256902], [2.8355, 2.8355, 28.22072], [2.8355, 2.8355, 36.238811], [2.8355, 2.8355, 44.256902], [2.89674, 5.409649, 26.216198], [2.89674, 5.409649, 34.234289], [2.89674, 5.409649, 42.25238], [5.60976, 2.574149, 26.216198], [5.60976, 2.574149, 34.234289], [5.60976, 2.574149, 42.25238], [2.77426, 0.261351, 22.207152], [2.77426, 0.261351, 30.225243], [2.77426, 0.261351, 38.243334], [2.77426, 0.261351, 46.261425], [0.06124, 3.096851, 30.225243], [0.06124, 3.096851, 38.243334], [0.06124, 3.096851, 46.261425]]}, "structure_after_relaxing_A": {"symbols": ["O", "O", "O", "O", "O", "O", "O", "O", "O", "O", "O", "O", "O", "O", "O", "O", "O", "O", "O", "O", "O", "O", "O", "O", "O", "O", "O", "O", "O", "O", "O", "O", "O", "Sc", "Sc", "Sc", "Sc", "Sc", "Sc", "Sc", "Sc", "Sc", "Sc", "Sc", "Bi", "Bi", "Bi", "Bi", "Bi", "Bi", "Bi", "Bi", "Bi", "Bi", "Bi", "O", "O", "O", "O", "O", "O", "O", "O", "O", "O", "O", "O", "O", "O", "O", "O", "O", "O", "O", "O", "O", "O", "O", "O", "O", "O", "O", "O", "O", "O", "O", "O", "O", "O", "O", "O", "O", "O", "O", "Zr", "Zr", "Zr", "Zr", "Zr", "Zr", "Zr", "Zr", "Zr", "Zr", "Zr", "Zr", "Zr", "Ca", "Ca", "Ca", "Ca", "Ca", "Ca", "Ca", "Ca", "Ca", "Ca", "Ca", "Ca", "Ca"], "cell": [[5.671, 0.0, 0.0], [0.0, 5.671, 0.0], [0.0, 0.0, 48.265948]], "positions": [[1.127577, 1.727528, 47.826098], [1.065678, 1.748478, 7.62473], [1.056302, 1.748546, 15.70836], [3.901178, 1.087022, 8.525926], [3.88771, 1.072283, 16.602126], [1.742834, 4.557608, 47.817176], [1.769822, 4.583978, 7.62473], [1.762682, 4.577507, 15.690565], [4.605322, 3.922522, 8.525926], [4.61524, 3.910202, 16.599579], [0.651179, 0.187737, 2.025205], [0.646813, 0.172695, 10.09416], [0.641728, 0.189695, 18.165532], [2.209973, 2.986275, 2.018437], [2.188687, 3.008195, 10.09416], [2.197471, 2.969474, 18.160499], [1.072842, 1.749061, 4.491114], [1.065678, 1.748478, 12.56359], [1.101524, 1.699834, 20.627851], [3.911488, 1.095955, 3.580654], [3.901178, 1.087022, 11.662394], [3.871329, 1.043482, 19.751524], [1.779015, 4.588089, 4.485943], [1.769822, 4.583978, 12.56359], [1.683665, 4.501968, 20.654222], [4.613402, 3.917341, 3.595528], [4.605322, 3.922522, 11.662394], [4.653847, 3.847064, 19.836553], [5.025794, 5.501095, 6.056636], [5.024187, 5.498305, 14.131824], [3.484456, 2.660759, 6.058486], [3.482313, 2.662805, 14.131824], [3.460226, 2.593798, 22.198953], [0.022863, 0.011295, -0.065163], [0.0, 0.0, 8.075328], [-0.004107, -0.011789, 16.14569], [2.8355, 2.8355, 8.075328], [2.840534, 2.840858, 16.151755], [0.00825, -0.004491, 4.032804], [0.0, 0.0, 12.112992], [0.003444, -0.010277, 20.219086], [2.842757, 2.843915, 4.044204], [2.8355, 2.8355, 12.112992], [2.826189, 2.845726, 20.195233], [2.879887, 5.500727, 2.025853], [2.881689, 5.469308, 10.09416], [2.869892, 5.499594, 18.178553], [5.618473, 2.616289, 2.014428], [5.624811, 2.633808, 10.09416], [5.652477, 2.604616, 18.162446], [2.791727, 0.204522, 6.062788], [2.789311, 0.201692, 14.131824], [0.048459, 3.036033, 6.053189], [0.046189, 3.037192, 14.131824], [0.058955, 3.076903, 22.03572], [1.151699, 1.732316, 23.729696], [1.128148, 1.7058, 31.776501], [1.127917, 1.704958, 39.791532], [4.023926, 1.194342, 24.707916], [3.963648, 1.1297, 32.683031], [3.962209, 1.131591, 40.701006], [3.920945, 1.106218, 0.476358], [1.774194, 4.60357, 23.793878], [1.707352, 4.5413, 31.776501], [1.706686, 4.541345, 39.794311], [4.537771, 4.014142, 24.707206], [4.542852, 3.9652, 32.683031], [4.538916, 3.965295, 40.700709], [4.603313, 3.913737, 0.437665], [0.625103, 0.249969, 26.21677], [0.603674, 0.229431, 34.234289], [0.600455, 0.230747, 42.25259], [2.231113, 3.065657, 26.213399], [2.231826, 3.064931, 34.234289], [2.223697, 3.063191, 42.248924], [1.133066, 1.71251, 28.677577], [1.128148, 1.7058, 36.692076], [1.124874, 1.709081, 44.714569], [3.973494, 1.141232, 27.769708], [3.963648, 1.1297, 35.785547], [3.95625, 1.13033, 43.801251], [1.710558, 4.545581, 28.676749], [1.707352, 4.5413, 36.692076], [1.705355, 4.537622, 44.709533], [4.543594, 3.975996, 27.768248], [4.542852, 3.9652, 35.785547], [4.53273, 3.965735, 43.798754], [5.067872, 5.517447, 22.215152], [5.071102, 5.445731, 30.224144], [5.067326, 5.441569, 38.243334], [5.062823, 5.43375, 46.253928], [3.441442, 2.610034, 30.225541], [3.439174, 2.606069, 38.243334], [3.44537, 2.593865, 46.258076], [0.012008, 0.001151, 24.211037], [0.0, 0.0, 32.229766], [-8.4e-05, -0.00017, 40.252793], [2.858955, 2.856181, 24.228742], [2.8355, 2.8355, 32.229766], [2.834095, 2.835515, 40.241998], [2.804199, 2.85967, -0.069792], [0.007793, 0.006178, 28.218984], [0.0, 0.0, 36.238811], [-0.008916, 0.001168, 44.273788], [2.838613, 2.842884, 28.223498], [2.8355, 2.8355, 36.238811], [2.824368, 2.834905, 44.236249], [2.911484, 5.427339, 26.205186], [2.89674, 5.409649, 34.234289], [2.892838, 5.411192, 42.248966], [5.604577, 2.574149, 26.228833], [5.60976, 2.574149, 34.234289], [5.600842, 2.57087, 42.252846], [2.77301, 0.271721, 22.111409], [2.77766, 0.264123, 30.226889], [2.77426, 0.261351, 38.243334], [2.78115, 0.258005, 46.245734], [0.063611, 3.100581, 30.227358], [0.06124, 3.096851, 38.243334], [0.05306, 3.115864, 46.269668]]}}, "run_times": ["r²SCAN relaxation of a strained layer in the DFT code, 4 runs (20 atoms): 23 to 100 s each on 16 vCPUs (AMD EPYC, Intel Xeon).", "r²SCAN bands and permittivity of a strained layer in the DFT code, 2 runs (20 atoms): 131 to 143 s each on 16 vCPUs (Intel Xeon).", "r²SCAN, HSE06, dielectric-dependent hybrid and spin–orbit levels of a strained layer in the DFT code, 2 runs (20 atoms): 105 to 169 s each on 16 vCPUs (AMD EPYC, Intel Xeon).", "r²SCAN relaxation of the superlattice (120 atoms): 453 s on 16 vCPUs (Intel Xeon)."]}